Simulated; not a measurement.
{"formula": "CaLaY", "space_group": "I4mm", "property": "altermagnetism and spin splitting", "method": {"name": "r²SCAN", "program": "our DFT code", "known_error": "Its classing of a given order agreed with a second analysis for all 137 antiferromagnets in our tests, so it is as sure as the calculated order and structure."}, "notes": ["In the calculated order, spins are opposed in half of the Y–Y pairs at 3.75 Å and in all at 5.30 Å. The real crystal's pattern can be another.", "The remaining notes are on the crystal's structure and ground state.", "r²SCAN can give a metal moments that are too large, or that the real one lacks, and can choose the wrong order."], "values": {"is_altermagnet": false, "largest_spin_moment_within_a_sphere_μB": 0.06}, "structure": {"cell": {"a": 3.748, "c": 16.333}, "sites": [["Ca", "2a", 0, 0, 0], ["La", "2a", 0, 0, 0.3211], ["Y", "2a", 0, 0, 0.6699]], "relaxed_in": "r²SCAN", "starting_structure": "a calculated one from the Alexandria database"}, "ground_state": {"method": "r²SCAN", "program": "our DFT code", "energy_above_hull_meV_per_atom": 59, "magnetic_order": "antiferromagnetic"}, "repeats": [{"of": "an analysis of altermagnetism", "report": ["VASP calculated it again in r²SCAN, from its magnetic order and with no atom moved. The largest moment in an atom's sphere is 0.06 μB, where it was 0.06.", "Spin symmetry: it isn't an altermagnet, since a translation takes one spin's atoms to the other's, which makes the two spins' bands the same at every k-point. None of the orders that the ground state searched is one.", "VASP made no search of its own for magnetic orders."], "run_times": {"this_calculation": ["VASP, r²SCAN single point (6 atoms, 24 k-points, spin-polarised, light settings): 20 min on 4 vCPUs (Intel Xeon).", "VASP, r²SCAN single point (6 atoms, 240 k-points, spin-polarised): 60 min on 16 vCPUs (AMD EPYC).", "Together these used 17 vCPU-hours."]}}], "notes_on_the_results": {"notes": ["It isn't an altermagnet, since a translation takes one spin's atoms to the other's, which makes the two spins' bands the same at every k-point. None of the orders that were searched is one."]}}